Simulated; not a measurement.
{"formula": "La3Rh3Sn", "space_group": "Cmcm", "property": "plasma frequency and Fermi velocity", "method": {"name": "r²SCAN", "program": "The DFT code and BoltzTraP2 26.3.1", "known_error": "In our tests on 28 metals, its plasma frequencies missed the measured ones by 13% in the median and were mostly too high, most of all in the magnets Fe and FeSn, at 1.7 and 2.6 times the measured."}, "notes": ["BoltzTraP2 interpolated the bands from 840 irreducible k-points. The sums over the Fermi surface are at 300 K, without spin–orbit coupling. The plasma frequency is Drude's, unscreened. All electrons are taken to have one mean free path λ, which isn't calculated. Correlations that make electrons heavier are left out."], "values": {"plasma_frequency_eV": 2.91, "rms_fermi_velocity_1e5_m_per_s": 2.99, "resistivity_times_mean_free_path_1e-16_ohm_m2": 19.5, "lowest_plasma_frequency_eV": 2.3, "highest_plasma_frequency_eV": 3.59, "resistivity_times_mean_free_path_along_best_axis_1e-16_ohm_m2": 14.3, "resistivity_times_mean_free_path_along_worst_axis_1e-16_ohm_m2": 29.3}, "structure": {"cell": {"a": 4.567, "b": 10.435, "c": 13.839}, "sites": [["La", "4c", 0, 0.0127, 0.25], ["La", "8f", 0, 0.2973, 0.1032], ["Rh", "4c", 0, 0.7468, 0.25], ["Rh", "8f", 0, 0.4132, 0.5899], ["Sn", "4a", 0, 0, 0]], "relaxed_in": "r²SCAN", "starting_structure": "a calculated one from the Alexandria database"}, "ground_state": {"method": "r²SCAN", "program": "dft", "energy_above_hull_meV_per_atom": 69, "magnetic_order": "none"}, "notes_on_the_results": {"notes": ["The plasma frequency is 3.59 eV along a, 2.68 along b and 2.30 along c, with a root mean square of 2.91. On their own k-mesh, these sums have 0.85 states per eV and atom at the Fermi level.", "The resistivity times λ is 14.3 × 10⁻¹⁶ Ω m² along a, 20.0 along b and 29.3 along c, with a harmonic mean of 19.5."]}, "run_times": {"this_property": ["r²SCAN single point with band energies, 7 runs (14 atoms, 180 k-points): from 17 s (bands at 50 k-points) to 66 s (bands at 840 k-points) on 16 vCPUs (AMD EPYC), summing to 4.9 min.", "BoltzTraP2, band interpolation and Boltzmann transport, 4 runs (14 atoms, 8 bands): from 3 s (50 irreducible k-points) to 8 s (840 irreducible k-points) on 4 vCPUs (AMD EPYC), summing to 18 s.", "Together these used 80 vCPU-minutes."]}}